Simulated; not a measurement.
{"formula": "PrPt", "space_group": "Pnma", "property": "electric field gradients and quadrupole couplings", "method": {"name": "r²SCAN", "program": "our DFT code", "known_error": "These runs use's own PAW data, which differ from the ground state's."}, "notes": ["The gradients are for atoms at rest. Vzz is the tensor's principal value of largest size.", "Spin–orbit coupling is left out, which can move the gradients at and beside Pt. In our tests it moved some heavy elements' by next to nothing, and Bi's in Bi₂Se₃ by over half.", "We haven't compared a gradient at Pt with measurement, so the known error doesn't cover it.", "In our tests on five metals of lanthanides with 4f in the core, each relaxed in both codes, our DFT code's and VASP's gradients at atoms other than the lanthanide and Pt differed by up to a quarter, and small ones and their asymmetries by more.", "The remaining notes are on the crystal's structure and ground state.", "Pr is calculated as trivalent, with its 4f electrons held in the core, so their moment and levels are left out. Its PAW file is pslibrary's, regenerated with an added f projector that was set by agreement with VASP.", "The ground state's values with spin–orbit coupling are our DFT code's without it, plus the changes that VASP finds in r²SCAN, since our DFT code can't add it with our PAW files that hold 4f electrons in the core."], "caution": "Some of these results are doubtful; see the notes after them.", "structure": {"cell": {"a": 7.441, "b": 4.602, "c": 5.754}, "sites": [["Pr", "4c", 0.1828, 0.25, 0.1389], ["Pt", "4c", 0.0444, 0.25, 0.652]], "relaxed_in": "r²SCAN", "starting_structure": "a calculated one from the Materials Project"}, "values": {"sites": {"Pr": {"Vzz_1e21_V_per_m2": null}, "Pt": {"Vzz_1e21_V_per_m2": -16.3, "asymmetry": 0.91, "Vzz_axis": "along b"}}}, "ground_state": {"method": "r²SCAN", "program": "our DFT code", "energy_above_hull_meV_per_atom": 0, "magnetic_order_without_4f_moments": "none"}, "notes_on_the_results": {"notes": ["In 10²¹ V/m², Vzz comes out as +7.26 (asymmetry 0.76) at Pr. That isn't given as a value, since the 4f electrons are frozen as a round shell, which leaves out their own gradient.", "By Löwdin's projections in our DFT code, Pt's d orbitals hold 9.07 electrons, and dxy + dx²−y² − (dxz + dyz)/2 − dz² is +0.03, with z along the axis of Vzz. These counts move charge from anions to cations, so they compare only between sites with like neighbours, and to about 0.03 electron. A positive imbalance makes Vzz more positive, but uneven p orbitals, which aren't counted, often outweigh it.", "The gradient at Pt is what is left of large parts that cancel.", "Where the asymmetry is near 1, Vzz's sign and axis say little."]}, "run_times": {"this_property": ["Our DFT code, r²SCAN single point with electric field gradients (8 atoms, 2,080 k-points): 3.1 min on 4 vCPUs (Intel Xeon).", "Our DFT code, r²SCAN single point with electric field gradients on a coarser k-mesh as a check (8 atoms, 960 k-points): 52 s on 4 vCPUs (Intel Xeon).", "Our DFT code, r²SCAN single point (8 atoms, 480 k-points): 44 s on 4 vCPUs (AMD EPYC).", "Together these used 19 vCPU-minutes."]}}